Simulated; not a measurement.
{"formula": "NiIrCl6", "space_group": "P-31c", "property": "orbital make-up of the electronic states", "method": {"name": "r²SCAN+U+rVV10 (U = 2.4 eV on Ni), with Löwdin's projections of the states", "program": "our DFT code", "known_error": "In our tests on eleven compounds of Cr to Ni, VASP's U, which acts on other orbitals than our DFT code's, gave the d states 1 to 9 points more of the valence edge, in one made the lowest empty state another band's, and moved the d states' centre up by up to 0.4 eV and the anion's p down by up to 0.6 in the five where those were compared, while another choice of orbitals often changes a share by 10 to 60% of itself."}, "notes": ["Our DFT code projects the states on free atoms' orbitals, made orthogonal by Löwdin's method, and our own script averages over energy, so counts and shares are approximate.", "A shell's centre is the mean energy of the middle 80% of its filled states, over all its element's atoms, and its marks are the means around their 10% and 90% points. Its count includes its share of the bonds, so a formally empty shell has one too.", "Energies are from the Fermi level, and states are counted down to −12 eV, or −17 for Cl 3p. A shell may have gaps between its marks, so its centre is a mean and needn't be a level. Weight in a distant band can pull a mark far out, and the centre too.", "The U lowers the filled states of the shell that it acts on and raises the empty ones, so these figures depend on its size.", "Densities of states are of both spins, and are converged to about 5%, except beside narrow peaks and in dips. Those at the Fermi level are averaged over about 0.1 eV, so beside a steep edge they take in its tail.", "The rest of the states lies in shells that aren't named, such as most elements' outer s, or in no orbital, as between the atoms. Most metals' empty p shells aren't projected on, so their neighbours' counts and shares take in part of that weight.", "These states are calculated without spin–orbit coupling, which would split Ir 5d.", "The remaining notes are on the crystal's structure and ground state.", "The magnetic orders were compared without spin–orbit coupling, which is strong on Ir, and can change which is lowest.", "r²SCAN+U+rVV10 can choose the wrong magnetic order, or give one to a crystal that really has none."], "caution": "The crystal's structure or ground state is in some doubt; see the notes after the results.", "values": {"filled_shells": {"Ni 3d": {"electrons_per_atom": 8.3, "centre_eV": -3.72, "lower_mark_eV": -5.8, "upper_mark_eV": -1.9}, "Ir 5d": {"electrons_per_atom": 7.1, "centre_eV": -3.04, "lower_mark_eV": -5.5, "upper_mark_eV": -0.3}, "Cl 3p": {"electrons_per_atom": 5.3, "centre_eV": -3.0, "lower_mark_eV": -5.5, "upper_mark_eV": -1.0}}, "states_at_the_fermi_level_per_eV_per_atom": 0.64, "mean_states_per_eV_per_atom_in_ranges_from_the_fermi_level": {"−1.5 to 0 eV": 0.81, "−0.3 to 0 eV": 0.67, "0 to 0.3 eV": 0.42, "0 to 1.5 eV": 0.084}, "shares_at_the_fermi_level_percent": {"Ir 5d": 50, "Cl 3p": 47, "Ni 3d": 1, "the rest": 1}, "states_at_the_fermi_level_per_eV_per_atom_of_its_element": {"Ni 3d": 0.067, "Ir 5d": 2.55, "Cl 3p": 0.4}}, "structure": {"cell": {"a": 5.996, "c": 11.114}, "sites": [["Ni", "2a", 0, 0, 0.25], ["Ir", "2c", "1/3", "2/3", 0.25], ["Cl", "12i", 0.0202, 0.3421, 0.1313]], "relaxed_in": "r²SCAN+U+rVV10 (U = 2.4 eV on Ni)", "starting_structure": "a calculated one, made by putting other elements into a structure from the Materials Project or the Crystallography Open Database and relaxing it with the learned potential PET-OMat"}, "ground_state": {"method": "r²SCAN+U+rVV10", "program": "our DFT code", "energy_above_hull_meV_per_atom": 0, "magnetic_order": "ferrimagnetic"}, "notes_on_the_results": {"notes": ["Within 1.5 eV of the Fermi level the density of states, per eV and atom and averaged over about 0.1 eV, is highest (1.52) at −1.45 eV. Within 1.5 eV of the Fermi level it is lowest (0.000) at +1.35 eV.", "The remaining notes are on the crystal's structure and ground state.", "The Ir ions lie on a symmetry axis and, by a rough count from the net moment, may have their d level partly filled. Uniform strains that split it led to no clearly lower state, but no run started from a Jahn–Teller distortion that alternates from ion to ion. So r²SCAN+U+rVV10 could have missed a gap that needs such a distortion, or an order of the orbitals or charges.", "The electrons with a U may settle in several states, and this is the lowest that a search found in this cell.", "The crystal comes out as a metal with its U, which suits insulators: a U favours moments, and an order of charges or orbitals that would open a gap can be missed.", "Spin–orbit coupling takes the ground state's density of states at the Fermi level from 0.64 to 0.37 per eV per atom. So large a change may come from a sharp peak, and is then unreliable."]}, "run_times": {"this_property": ["Our DFT code, r²SCAN+U+rVV10 single point with density of states (16 atoms, 196 k-points, 1,014-point k-mesh for the density of states, spin-polarised): 56 s on 16 vCPUs (AMD EPYC)."]}}